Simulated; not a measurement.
{"formula": "CdGa2S4", "space_group": "I-4", "property": "the band gap in LAK, TASK, mTASK or HLE17, semilocal stand-ins for a hybrid", "method": {"name": "a meta-GGA made for gaps, starting from the crystal as relaxed in r²SCAN", "program": "VASP 6.6.1", "settings": {"functional": "mTASK"}, "run_in": "mTASK", "in_general": "Each meta-GGA is self-consistent on the ground state's structure and magnetic order, without spin–orbit coupling. In our tests against measured gaps, mean errors for s–p semiconductors and wide-gap insulators were: TASK +0.1 and −0.5 eV, mTASK +0.4 and +0.5, LAK −0.2 and −2.4, HLE17 −0.3 and −1.7, and r²SCAN −0.6 and −2.5. All were low for oxides with empty d shells, and TASK averaged −0.7 in oxides and fluorides. VASP gives the levels, and our own scripts find the band edges. Any check in GPAW calls Libxc through a wrapper of our own for LAK and HLE17, and makes some of its PAW files afresh."}, "structure": {"cell": {"a": 5.6, "c": 10.198}, "sites": [["Cd", "2a", 0, 0, 0], ["Ga", "2b", 0, 0, 0.5], ["Ga", "2c", 0, 0.5, 0.25], ["S", "8g", 0.2332, 0.2271, 0.6354]], "relaxed_in": "r²SCAN", "starting_structure": "a measured one from the Crystallography Open Database"}, "values": {"band_gap_in_mTASK_in_eV": 4.01, "excess_of_the_least_direct_gap_over_the_band_gap_in_mTASK_in_eV": 0}, "notes_on_the_results": {"notes": ["Band gap in mTASK, by VASP, on the structure that r²SCAN gave: 4.01 eV, direct, at Γ.", "Band gap in r²SCAN itself, by our DFT code in the ground state: 2.73 eV, direct, at Γ."]}, "run_times": {"this_calculation": ["VASP, mTASK ground state and band-edge search (7 atoms, 4×4×4 k-mesh): 95 s on 16 vCPUs (Intel Xeon)."]}}